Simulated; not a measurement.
{"formula": "TiSn6F16", "space_group": "C2/c", "property": "band gap under pressure", "method": {"name": "r²SCAN+rVV10, from cells of slightly less and more volume with the shape and atoms relaxed, at 0 K", "program": "dft", "known_error": "In our tests of r²SCAN on nine mostly stiff crystals without moments, the gap's dE/d ln V was on average 1.0 eV from the measured one and its dE/dP 7 meV per GPa, though a soft crystal's error per GPa can be many times that."}, "notes": ["Its molecules, chains or layers are only weakly bound to one another, so the modulus, and any slope per GPa, is rough.", "The slopes leave out spin–orbit coupling, which can change them.", "The remaining notes are on the crystal's structure and ground state.", "The gap of a halide in r²SCAN+rVV10 is typically 25 to 35% too narrow, by our tests."], "structure": {"cell": {"a": 17.811, "b": 7.586, "c": 10.885, "beta": 90.97}, "sites": [["Ti", "4e", 0, 0.1709, 0.25], ["Sn", "8f", 0.0702, 0.331, 0.8929], ["Sn", "8f", 0.1437, 0.1048, 0.5295], ["Sn", "8f", 0.2073, 0.4103, 0.179], ["F", "8f", 0.0419, 0.1671, 0.093], ["F", "8f", 0.068, 0.346, 0.3008], ["F", "8f", 0.069, 0.0023, 0.797], ["F", "8f", 0.1307, 0.4947, 0.0116], ["F", "8f", 0.1504, 0.3594, 0.7504], ["F", "8f", 0.1607, 0.1593, 0.9541], ["F", "8f", 0.2202, 0.0068, 0.6575], ["F", "8f", 0.235, 0.1319, 0.4053]], "relaxed_in": "r²SCAN+rVV10", "starting_structure": "a calculated one from the Materials Project"}, "values": {"gap_slope_with_pressure_meV_per_GPa": -167, "gap_slope_with_log_volume_eV": 3.84, "least_direct_gap_slope_with_log_volume_eV": 3.84, "hydrostatic_bulk_modulus_GPa": 23.0}, "ground_state": {"method": "r²SCAN+rVV10", "program": "dft", "energy_above_hull_meV_per_atom": 0, "band_gap_eV": 2.61, "band_gap_with_spin_orbit_eV": 2.6, "magnetic_order": "none"}, "notes_on_the_results": {"notes": ["With 2% less and more volume (steps of 0.02 in ln V), and the shape and atoms relaxed, the pressure changes by +0.50 and −0.42 GPa, which is a bulk modulus of 23.0 GPa. Each 1% of volume changes a by 0.51%, b by 0.43% and c by 0.06%, and the angles too.", "The r²SCAN+rVV10 gap changes by −77 meV when squeezed and by +77 meV when stretched, so dE/d ln V is 3.84 eV and dE/dP is −166.9 meV per GPa.", "The least direct gap changes by −77 meV when squeezed and by +77 meV when stretched, so its dE/d ln V is 3.84 eV and its dE/dP is −166.9 meV per GPa."]}, "run_times": {"this_property": ["r²SCAN+rVV10 relaxation in a fixed cell, 9 runs (46 atoms, 64 k-points): from 31 s (1 step) to 1.7 min (7 steps) on 16 vCPUs (AMD EPYC), summing to 10 min.", "r²SCAN+rVV10 single point with band energies, 3 runs (46 atoms, 18 k-points): from 21 s to 24 s (both of those: bands at 31 k-points) on 16 vCPUs (AMD EPYC), summing to 67 s.", "Together these used 3.0 vCPU-hours."]}}